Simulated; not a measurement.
{"formula": "LaFeAl4", "space_group": "Pmma", "property": "relaxed structure and formation energy", "method": {"name": "r²SCAN", "program": "dft", "known_error": "On magnetic metals in our tests, it missed measured formation enthalpies by 0.08 eV per atom and volumes by 2% on average. Its competing phases and elements may have used any of our builds. Put on one zero, their energies agreed within 0.13 meV per atom in nine of ten, but about one magnetic run in fifty ended in another state."}, "notes": ["A learned potential took the relaxation's first steps, and DFT finished it. No distortion of lower symmetry was looked for, except any that an order of spins or orbitals brings, so the crystal may be unstable against one.", "The hull is built from a list of measured and predicted phases of these elements, in the same method. Most of those were relaxed by a learned potential and then loosely by DFT, which in a few left the potential's cell as it was.", "In our tests the cohesive energies of 22 transition metals missed by 0.4 eV per atom on average, and a compound carries its elements' errors in proportion.", "The states at the Fermi level are averaged over about 0.1 eV.", "A label such as Al1 counts that element's sites, in the structure's order.", "The formation energy is relative to double hcp La, ferromagnetic bcc Fe and fcc Al.", "Our list of phases has no other structure of this formula, so none was compared.", "r²SCAN puts the magnetic metals Cr, Fe and Co too low in energy beside many of their compounds, so one that has been made can seem unstable, most of all where that element is among its competing phases. In our tests, the formation energies of CoSb, Co₂P, Zr₂Co, HfCo₂, FeGe, FeSi and Cr₃Si lay about 0.1 to 0.2 eV per atom above measured ones, but those of Pt's alloys with Cr or Fe (CrPt₃, FePt, FePt₃ and Fe₃Pt) lay about as far below.", "r²SCAN can give a metal moments that are too large, or that the real one lacks, and can choose the wrong order."], "caution": "Some of these results are doubtful; see the notes after them.", "values": {"formation_energy_eV_per_atom": -0.381, "energy_above_hull_meV_per_atom": 28, "cohesive_energy_eV_per_atom": 4.21, "band_gap_eV": 0.0, "states_at_fermi_level_per_eV_per_atom": 0.36, "unenhanced_sommerfeld_coefficient_mJ_per_K2_per_mol_of_atoms": 0.86, "density_g_per_cm3": 4.53, "volume_Å3_per_atom": 18.51, "magnetic_order": "antiferromagnetic", "kind_of_order_is_decided_in_this_method": true, "net_moment_μB_per_formula_unit": 0.0, "dimensions_of_bonding": 3, "is_polar": false, "nearest_neighbours_Å": {"Fe–Al": 2.33, "La–Fe": 3.05}, "neighbours": {"La": "1 Fe at 3.05 Å and 12 Al at 3.15 to 3.39 Å", "Fe": "8 Al (2 at 2.33, 4 at 2.57 and 2 at 2.60 Å) and 1 La at 3.05 Å", "Al1": "2 Fe at 2.33 Å (180° apart), 8 Al (4 at 2.83 and 4 at 2.94 Å) and 2 La at 3.29 Å [distorted cuboctahedron]", "Al2": "2 Fe at 2.60 Å, 8 Al (2 at 2.69, 4 at 2.83 and 2 at 3.04 Å) and 2 La at 3.15 Å [distorted cuboctahedron]", "Al3": "2 Fe at 2.57 Å, 6 Al at 2.69 to 3.16 Å and 4 La (2 at 3.28 and 2 at 3.39 Å)"}, "lowest_mixture_of_other_formulas": [{"formula": "LaFe4Al8", "space_group": "I4/mmm", "share_of_atoms": 0.542, "formation_energy_eV_per_atom": -0.335, "structure_is_from": "the Materials Project"}, {"formula": "LaAl3", "space_group": "P6_3/mmc", "share_of_atoms": 0.333, "formation_energy_eV_per_atom": -0.481, "structure_is_from": "the Materials Project"}, {"formula": "LaAl2", "space_group": "Fd-3m", "share_of_atoms": 0.125, "formation_energy_eV_per_atom": -0.541, "structure_is_from": "the Materials Project"}], "energy_above_that_mixture_meV_per_atom": 28}, "structure": {"cell": {"a": 7.693, "b": 4.11, "c": 7.025}, "sites": [["La", "2e", 0.25, 0, 0.3804], ["Fe", "2e", 0.25, 0, 0.814], ["Al", "2a", 0, 0, 0], ["Al", "2f", 0.25, 0.5, 0.0402], ["Al", "4j", 0.0724, 0.5, 0.7106]], "relaxed_in": "r²SCAN", "before_relaxation": {"source": "a calculated one, made by putting other elements into a structure from the Materials Project or the Crystallography Open Database and relaxing it with the learned potential PET-OMat", "space_group": "Pmma", "cell": {"a": 7.706, "b": 4.073, "c": 7.04}, "sites": [["La", "2e", 0.25, 0, 0.3853], ["Fe", "2e", 0.25, 0, 0.8135], ["Al", "2a", 0, 0, 0], ["Al", "2f", 0.25, 0.5, 0.04], ["Al", "4j", 0.0715, 0.5, 0.7076]]}}, "notes_on_the_results": {"notes": ["The relaxed crystal is itself among the listed phases, one built by analogy with a form of LaCoAl₄.", "Against the structure on which the magnetic orders were first compared, the lowest one's relaxation strains the crystal by up to 1.0%."]}, "run_times": {"relaxation_and_ground_state": ["The learned potential PET-OMat, first guess at the structure, which DFT may not use (12 atoms): 9 s on 4 vCPUs (AMD EPYC).", "r²SCAN single point, 7 runs (12 atoms): from 11 s (160 k-points, light settings) to 24 s (144 k-points, spin-polarised, light settings) on 4 vCPUs, summing to 2.0 min.", "r²SCAN single point, 7 runs (spin-polarised): from 12 s (24 atoms, 72 k-points, light settings) to 28 s (12 atoms, 400 k-points) on 16 vCPUs (AMD EPYC), summing to 2.2 min.", "r²SCAN relaxation (12 atoms, 168 k-points, 5 steps): 24 s on 4 vCPUs (Intel Xeon 6975P-C).", "r²SCAN relaxation, 7 runs (spin-polarised): from 16 s (12 atoms, 168 k-points, 5 steps) to 25 s (12 atoms, 400 k-points, 3 steps) on 16 vCPUs (AMD EPYC), summing to 2.4 min.", "r²SCAN single point with band energies (24 atoms, 200 k-points, bands at 126 k-points, spin-polarised): 51 s on 16 vCPUs (AMD EPYC).", "Together these used 98 vCPU-minutes."]}}